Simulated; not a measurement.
{"material": "amorphous HfMgO₃ on monolayer WSe₂", "family": "amorphous insulators on monolayer channels", "design": {"channel": "WSe2", "host": "Hf", "guest": "Mg", "share": 0.5, "nitrogen": 0}, "what": "one periodic stack of amorphous HfMgO₃ and monolayer WSe₂, with two interfaces", "formula": "Hf26Mg26W12H8O82Se24", "method": "A stack is periodic, with one perfect trigonal prismatic sheet of 12 formula units between the two faces of a film of the insulator. The film was melted and quenched alone by the learned potential PET-MAD, with every mass set to 25 u, and four hydrogens on each face, which extra anions balance (two H₂O in an oxide). Restraints kept it within 21 Å, the anions apart, and each hydrogen on an anion near its face. That potential, with D3's dispersion, laid the sheet on the film and set the stack's height. Then r²SCAN+rVV10 relaxed its atoms for up to about eight steps at Γ, and r²SCAN at one other k-point lined up the sheet and the film's middle by the potentials at their atoms. The insulator's edges are medians over 6 cells of the glass alone, which PET-MAD quenched and r²SCAN relaxed. They are from PBE0 with 1/ε∞ of exact exchange, in one snapshot of PET-MAD's zero-point and 300 K vibrations. The sheet is cut from the 2H crystal, as r²SCAN+rVV10 relaxes that. Its edges are the free sheet's in HSE06, each moved as spin–orbit coupling moves r²SCAN's. The code is our DFT code, but for the crystal, the spin–orbit shifts and the glass's ε∞, which are VASP's.", "check_against_measurements": {"summary": "This method failed its check, against 20 barriers for holes by photoemission on MoS₂ and WS₂ of one or more layers. A change of insulator was 1.31 eV off (root mean square), where 0.5 was allowed and predicting no change gives 1.28. The values were 1.0 eV off, and the worst, one each of TiO₂ and ZnO, 2.5 eV. Three changes of channel on silica were 0.95 eV off, against 0.57. Six conduction edges by internal photoemission were from 0.4 eV too low to 1.4 eV too high. These figures are from before hydrogen was tethered to the anions in the melt. The channel's gap, which the barrier for electrons subtracts, is unchecked, as are the density, the permittivity and the bonds.", "properties": {}}, "caveats": ["The barriers rest on the dipoles of the film's faces, which the potential and the assumed amount of hydrogen set, and the standard errors leave that out. The potential feels no long-range field, and nothing keeps a film unpolarised. So a stack's barriers are for the film's middle, between faces whose own can differ by 2 eV. An insulator that is grown on a sheet may meet it quite differently, and its screening of the sheet's gap isn't included.", "A stack has a gap if r²SCAN gives it over 0.3 eV at its one k-point. The others are averaged in, and the mean is unsound if they are the majority.", "By our own rule, a cell is partly crystallised if its cations' strongest Bragg peak is over half a perfect crystal's. Glassy ones have 0.15 to 0.4 of it, and some lie between.", "The hybrid's gaps of these glasses can miss those of real films by about 2 eV either way. Silica's is 9.9 eV against a measured 8.9 (Afanas'ev and Stesmans, 2000).", "The quick quench leaves defects in some films, such as molecules of water, or silicon with under four anions."], "this_stack": {"electron_barrier_ev": 2.49, "hole_barrier_ev": 1.914, "r2scan_gap_at_one_k_point_ev": 2.3}, "mean_of_all_stacks": {"electron_barrier_ev": 2.157, "hole_barrier_ev": 2.246, "percent_with_a_gap": 100.0}, "partly_crystallised": false, "strongest_bragg_peak_of_the_cations": 0.29, "closest_pair_across_without_hydrogen": {"atoms": "Se–O", "angstrom": 3.04}, "hydrogens_on_no_anion": 0, "oxygens_with_two_or_more_hydrogens": 1, "quench_ps": 14.1, "structure_from_learned_potential": {"lattice_angstrom": [[11.424, 0.0, 0.0], [-5.712, 9.894, 0.0], [0.0, 0.0, 23.717]], "sites_fractional": [["W", 0.1871, 0.6715, 0.0806], ["Se", 0.854, 0.3384, 0.0102], ["Se", 0.8543, 0.338, 0.151], ["W", 0.3563, 0.0056, 0.0798], ["Se", 0.0212, 0.6708, 0.0096], ["Se", 0.0214, 0.673, 0.1504], ["W", 0.1883, 0.1728, 0.0789], ["Se", 0.8538, 0.8373, 0.0095], ["Se", 0.8542, 0.8386, 0.1489], ["W", 0.3539, 0.5043, 0.0801], ["Se", 0.0206, 0.1722, 0.0093], ["Se", 0.0218, 0.1719, 0.1489], ["W", 0.5209, 0.8378, 0.0803], ["Se", 0.187, 0.5055, 0.0103], ["Se", 0.1878, 0.5047, 0.1504], ["W", 0.5206, 0.3367, 0.0806], ["Se", 0.1883, 0.0046, 0.0092], ["Se", 0.1894, 0.0071, 0.1476], ["W", 0.6872, 0.671, 0.0799], ["Se", 0.3563, 0.3385, 0.0102], ["Se", 0.3534, 0.3377, 0.1501], ["W", 0.8539, 0.005, 0.0792], ["Se", 0.5208, 0.6706, 0.0101], ["Se", 0.5205, 0.6707, 0.1503], ["W", 0.6874, 0.1717, 0.0803], ["Se", 0.3546, 0.8378, 0.011], ["Se", 0.3544, 0.8383, 0.1504], ["W", 0.855, 0.5048, 0.0807], ["Se", 0.5221, 0.172, 0.0097], ["Se", 0.5209, 0.1711, 0.1508], ["W", 0.021, 0.8377, 0.0791], ["Se", 0.6883, 0.5036, 0.011], ["Se", 0.6868, 0.5049, 0.15], ["W", 0.0204, 0.3387, 0.0801], ["Se", 0.6867, 0.0045, 0.0096], ["Se", 0.6875, 0.0046, 0.1498], ["O", 0.2144, 0.8688, 0.4415], ["O", 0.0515, 0.2029, 0.6353], ["Mg", 0.8024, 0.2949, 0.5527], ["O", 0.5336, 0.7704, 0.7496], ["Hf", 0.0041, 0.1553, 0.5522], ["O", 0.2097, 0.4721, 0.7994], ["O", 0.0719, 0.8862, 0.8515], ["O", 0.8264, 0.7048, 0.4469], ["O", 0.8941, 0.47, 0.495], ["Hf", 0.5065, 0.5447, 0.8629], ["O", 0.4471, 0.3381, 0.3145], ["O", 0.0982, 0.8183, 0.7462], ["O", 0.9518, 0.3056, 0.4356], ["Hf", 0.0724, 0.2142, 0.412], ["Mg", 0.7817, 0.8201, 0.5463], ["O", 0.4825, 0.5531, 0.5008], ["Hf", 0.2554, 0.8037, 0.5208], ["O", 0.8212, 0.94, 0.8214], ["O", 0.6718, 0.1944, 0.4841], ["Hf", 0.7885, 0.3404, 0.4243], ["Hf", 0.6407, 0.539, 0.471], ["Mg", 0.4138, 0.9646, 0.6184], ["O", 0.3027, 0.1977, 0.7774], ["O", 0.3128, 0.2574, 0.4294], ["O", 0.2653, 0.6188, 0.5201], ["O", 0.4067, 0.6156, 0.3115], ["O", 0.572, 0.5795, 0.391], ["Mg", 0.7085, 0.065, 0.6302], ["Mg", 0.7653, 0.0938, 0.3326], ["Mg", 0.4714, 0.7185, 0.4885], ["Hf", 0.1745, 0.8016, 0.8254], ["O", 0.7776, 0.4231, 0.6063], ["O", 0.9556, 0.9598, 0.5816], ["O", 0.9875, 0.6924, 0.6394], ["Mg", 0.229, 0.0437, 0.4112], ["O", 0.7702, 0.8111, 0.3484], ["Mg", 0.2772, 0.6079, 0.8661], ["Mg", 0.2926, 0.5833, 0.6031], ["O", 0.2825, 0.7159, 0.7514], ["Mg", 0.5056, 0.1726, 0.5283], ["O", 0.0759, 0.5721, 0.3006], ["O", 0.094, 0.1742, 0.8562], ["O", 0.2099, 0.177, 0.5534], ["Mg", 0.0013, 0.3375, 0.6609], ["O", 0.547, 0.3206, 0.8192], ["O", 0.2925, 0.367, 0.7112], ["Mg", 0.475, 0.2695, 0.3841], ["O", 0.1241, 0.6003, 0.4253], ["Hf", 0.0153, 0.4504, 0.7876], ["O", 0.6756, 0.6158, 0.6661], ["O", 0.4861, 0.5189, 0.7804], ["O", 0.7893, 0.9928, 0.6838], ["O", 0.1455, 0.3244, 0.4901], ["O", 0.2804, 0.7999, 0.3373], ["O", 0.9802, 0.5477, 0.7267], ["Hf", 0.8451, 0.6333, 0.702], ["O", 0.1947, 0.4029, 0.3697], ["O", 0.0071, 0.8085, 0.3644], ["Mg", 0.9742, 0.012, 0.6687], ["O", 0.4496, 0.6179, 0.659], ["O", 0.8548, 0.8186, 0.7085], ["Hf", 0.4526, 0.8993, 0.7366], ["O", 0.3491, 0.9694, 0.7956], ["Hf", 0.2405, 0.0283, 0.7304], ["Mg", 0.1044, 0.7629, 0.303], ["O", 0.8941, 0.0662, 0.3764], ["O", 0.0022, 0.3643, 0.5681], ["O", 0.3202, 0.9931, 0.5525], ["O", 0.8775, 0.5335, 0.3854], ["Hf", 0.3316, 0.3399, 0.5091], ["O", 0.0967, 0.6055, 0.8447], ["Mg", 0.1467, 0.2459, 0.7698], ["O", 0.634, 0.386, 0.4264], ["O", 0.4934, 0.3591, 0.6501], ["O", 0.7268, 0.6158, 0.549], ["O", 0.8674, 0.0406, 0.2712], ["O", 0.9867, 0.2743, 0.7519], ["Hf", 0.5587, 0.7414, 0.3592], ["Mg", 0.8009, 0.1221, 0.7438], ["Hf", 0.0073, 0.6968, 0.4343], ["O", 0.2637, 0.7535, 0.6049], ["Mg", 0.8391, 0.9052, 0.432], ["Mg", 0.8807, 0.4563, 0.3099], ["O", 0.404, 0.7091, 0.4098], ["O", 0.8016, 0.1015, 0.5566], ["Hf", 0.3414, 0.5628, 0.7322], ["Hf", 0.2232, 0.5942, 0.3525], ["O", 0.7782, 0.2711, 0.344], ["Hf", 0.4092, 0.9098, 0.3977], ["O", 0.5129, 0.3539, 0.5278], ["O", 0.6274, 0.7638, 0.5937], ["O", 0.0503, 0.8863, 0.2626], ["O", 0.4157, 0.0834, 0.3913], ["Mg", 0.6317, 0.8691, 0.8216], ["O", 0.3106, 0.7943, 0.8834], ["Mg", 0.7799, 0.6392, 0.3588], ["Hf", 0.9357, 0.874, 0.7916], ["O", 0.5823, 0.1443, 0.5992], ["Hf", 0.1513, 0.7037, 0.6804], ["O", 0.3074, 0.911, 0.6864], ["Hf", 0.076, 0.4597, 0.4926], ["O", 0.537, 0.9173, 0.6608], ["Hf", 0.7367, 0.4705, 0.8205], ["Hf", 0.462, 0.3474, 0.7391], ["O", 0.1221, 0.091, 0.3604], ["Mg", 0.8912, 0.5944, 0.5662], ["O", 0.1763, 0.5289, 0.6732], ["O", 0.061, 0.0422, 0.748], ["Hf", 0.6536, 0.7902, 0.6774], ["Hf", 0.6488, 0.293, 0.6604], ["O", 0.6949, 0.4353, 0.7306], ["O", 0.839, 0.375, 0.8285], ["O", 0.3189, 0.4592, 0.899], ["Mg", 0.3796, 0.4432, 0.3499], ["O", 0.5874, 0.9388, 0.3591], ["O", 0.9955, 0.0614, 0.473], ["O", 0.5057, 0.7117, 0.8657], ["O", 0.6804, 0.8516, 0.4772], ["O", 0.8426, 0.661, 0.7884], ["O", 0.1991, 0.0697, 0.6552], ["O", 0.789, 0.5564, 0.2862], ["O", 0.4554, 0.8958, 0.4861], ["Mg", 0.522, 0.1443, 0.7994], ["O", 0.3348, 0.4332, 0.586], ["O", 0.0523, 0.7297, 0.5207], ["Mg", 0.6633, 0.0144, 0.4962], ["Mg", 0.2535, 0.2667, 0.636], ["Hf", 0.5443, 0.5357, 0.6004], ["O", 0.6158, 0.0311, 0.7869], ["Mg", 0.1506, 0.9936, 0.5789], ["O", 0.6767, 0.5535, 0.8814], ["O", 0.784, 0.2321, 0.6791], ["O", 0.4844, 0.1695, 0.7187], ["Hf", 0.9591, 0.9546, 0.3206], ["H", 0.0832, 0.9242, 0.2256], ["H", 0.518, 0.3779, 0.287], ["H", 0.8579, 0.038, 0.2308], ["H", 0.7635, 0.5676, 0.2489], ["H", 0.3957, 0.8686, 0.895], ["H", 0.1302, 0.1138, 0.8611], ["H", 0.2463, 0.3671, 0.8952], ["H", 0.9962, 0.1131, 0.8577]]}, "structure_after_r2scan": {"lattice_angstrom": [[11.424, 0.0, 0.0], [-5.712, 9.894, 0.0], [0.0, 0.0, 23.717]], "sites_fractional": [["W", 0.2383, 0.7103, 0.0774], ["Se", 0.9056, 0.3766, 0.006], ["Se", 0.905, 0.3754, 0.1475], ["W", 0.406, 0.043, 0.077], ["Se", 0.0721, 0.709, 0.006], ["Se", 0.0719, 0.7101, 0.1475], ["W", 0.2384, 0.2095, 0.0763], ["Se", 0.905, 0.8754, 0.005], ["Se", 0.9027, 0.8758, 0.145], ["W", 0.405, 0.5422, 0.0766], ["Se", 0.0727, 0.2108, 0.0055], ["Se", 0.0715, 0.2086, 0.1468], ["W", 0.5711, 0.8743, 0.0765], ["Se", 0.2381, 0.5448, 0.0071], ["Se", 0.2385, 0.5424, 0.1475], ["W", 0.572, 0.3751, 0.0769], ["Se", 0.239, 0.0423, 0.0059], ["Se", 0.2386, 0.0433, 0.1466], ["W", 0.7373, 0.7083, 0.0756], ["Se", 0.4072, 0.3759, 0.0065], ["Se", 0.4047, 0.3755, 0.1472], ["W", 0.9055, 0.0435, 0.0753], ["Se", 0.5708, 0.7077, 0.0055], ["Se", 0.5716, 0.7081, 0.147], ["W", 0.7382, 0.2102, 0.0763], ["Se", 0.4054, 0.8764, 0.0071], ["Se", 0.406, 0.8762, 0.1477], ["W", 0.9063, 0.5429, 0.0771], ["Se", 0.5714, 0.2092, 0.0059], ["Se", 0.5723, 0.2093, 0.1475], ["W", 0.0716, 0.8755, 0.0761], ["Se", 0.7398, 0.5414, 0.0063], ["Se", 0.7383, 0.5432, 0.1464], ["W", 0.0716, 0.3758, 0.0768], ["Se", 0.7371, 0.0423, 0.0056], ["Se", 0.7377, 0.0425, 0.1455], ["O", 0.2068, 0.846, 0.4441], ["O", 0.0391, 0.1952, 0.6356], ["Mg", 0.7872, 0.2863, 0.5518], ["O", 0.5198, 0.7619, 0.751], ["Hf", 0.9929, 0.148, 0.5524], ["O", 0.1978, 0.4626, 0.8], ["O", 0.0587, 0.8768, 0.853], ["O", 0.8161, 0.6877, 0.4474], ["O", 0.8783, 0.459, 0.4932], ["Hf", 0.4866, 0.5258, 0.8623], ["O", 0.4333, 0.331, 0.3173], ["O", 0.0835, 0.8086, 0.7479], ["O", 0.9381, 0.2929, 0.4369], ["Hf", 0.0659, 0.2089, 0.4123], ["Mg", 0.7714, 0.8114, 0.5479], ["O", 0.4761, 0.5476, 0.5071], ["Hf", 0.2447, 0.7919, 0.5236], ["O", 0.8055, 0.9265, 0.8243], ["O", 0.6581, 0.183, 0.4813], ["Hf", 0.7777, 0.3304, 0.4224], ["Hf", 0.6276, 0.5249, 0.474], ["Mg", 0.4016, 0.9571, 0.6205], ["O", 0.2897, 0.1913, 0.7776], ["O", 0.3087, 0.2897, 0.4253], ["O", 0.2532, 0.6081, 0.5211], ["O", 0.3994, 0.6085, 0.3147], ["O", 0.5594, 0.5736, 0.3969], ["Mg", 0.6963, 0.0572, 0.6305], ["Mg", 0.7579, 0.0851, 0.3326], ["Mg", 0.4608, 0.7094, 0.4908], ["Hf", 0.1612, 0.7919, 0.8266], ["O", 0.7644, 0.414, 0.6066], ["O", 0.9453, 0.9527, 0.5823], ["O", 0.9741, 0.6853, 0.6411], ["Mg", 0.1938, 0.9879, 0.3991], ["O", 0.764, 0.7973, 0.3506], ["Mg", 0.2652, 0.5983, 0.8663], ["Mg", 0.2723, 0.5699, 0.6047], ["O", 0.2681, 0.7074, 0.753], ["Mg", 0.4876, 0.1525, 0.5257], ["O", 0.0705, 0.5704, 0.2987], ["O", 0.0769, 0.1636, 0.8566], ["O", 0.1997, 0.17, 0.5534], ["Mg", 0.9866, 0.3282, 0.6615], ["O", 0.5318, 0.3136, 0.8196], ["O", 0.28, 0.3599, 0.7108], ["Mg", 0.453, 0.258, 0.388], ["O", 0.1107, 0.5836, 0.4244], ["Hf", 0.001, 0.4413, 0.7885], ["O", 0.6584, 0.6071, 0.6697], ["O", 0.4741, 0.5111, 0.7796], ["O", 0.7782, 0.9869, 0.685], ["O", 0.1322, 0.3157, 0.4916], ["O", 0.2746, 0.7981, 0.3391], ["O", 0.9648, 0.5394, 0.7288], ["Hf", 0.8304, 0.6254, 0.7035], ["O", 0.1728, 0.3941, 0.3671], ["O", 0.0206, 0.8182, 0.3694], ["Mg", 0.9627, 0.005, 0.6699], ["O", 0.4352, 0.6133, 0.6591], ["O", 0.8419, 0.8111, 0.7099], ["Hf", 0.4389, 0.8914, 0.7382], ["O", 0.3348, 0.9612, 0.7971], ["Hf", 0.2256, 0.0198, 0.7319], ["Mg", 0.0992, 0.7582, 0.3039], ["O", 0.8873, 0.057, 0.3758], ["O", 0.9881, 0.3583, 0.5691], ["O", 0.3053, 0.9805, 0.5547], ["O", 0.8732, 0.5266, 0.3834], ["Hf", 0.3204, 0.3355, 0.51], ["O", 0.0841, 0.5955, 0.846], ["Mg", 0.1339, 0.2384, 0.7704], ["O", 0.6288, 0.3854, 0.4206], ["O", 0.4809, 0.3515, 0.6492], ["O", 0.7141, 0.6063, 0.5515], ["O", 0.8563, 0.0264, 0.2707], ["O", 0.9728, 0.2656, 0.753], ["Hf", 0.5506, 0.7327, 0.3626], ["Mg", 0.7855, 0.1149, 0.7447], ["Hf", 0.996, 0.6812, 0.4359], ["O", 0.2504, 0.7417, 0.6079], ["Mg", 0.8309, 0.8939, 0.4331], ["Mg", 0.8752, 0.4502, 0.309], ["O", 0.3931, 0.7023, 0.412], ["O", 0.7903, 0.0945, 0.5566], ["Hf", 0.328, 0.5545, 0.7331], ["Hf", 0.2141, 0.5875, 0.3522], ["O", 0.773, 0.2634, 0.3423], ["Hf", 0.403, 0.9018, 0.4009], ["O", 0.4968, 0.3335, 0.5202], ["O", 0.6205, 0.7613, 0.5963], ["O", 0.0416, 0.8777, 0.2637], ["O", 0.3943, 0.0706, 0.3962], ["Mg", 0.6155, 0.8557, 0.8234], ["O", 0.2976, 0.7849, 0.8855], ["Mg", 0.7499, 0.6078, 0.3623], ["Hf", 0.9217, 0.8642, 0.7934], ["O", 0.5695, 0.1358, 0.5983], ["Hf", 0.137, 0.6956, 0.6823], ["O", 0.2931, 0.9028, 0.6881], ["Hf", 0.062, 0.4494, 0.4929], ["O", 0.5253, 0.9121, 0.6631], ["Hf", 0.7223, 0.4614, 0.821], ["Hf", 0.449, 0.3397, 0.7381], ["O", 0.1168, 0.0867, 0.361], ["Mg", 0.8788, 0.5856, 0.5682], ["O", 0.16, 0.5183, 0.6758], ["O", 0.0469, 0.033, 0.75], ["Hf", 0.6427, 0.7852, 0.6801], ["Hf", 0.6342, 0.2837, 0.66], ["O", 0.6812, 0.4267, 0.7312], ["O", 0.8243, 0.3659, 0.8292], ["O", 0.2998, 0.4397, 0.9002], ["Mg", 0.3623, 0.4292, 0.3577], ["O", 0.5812, 0.9319, 0.3624], ["O", 0.9835, 0.0533, 0.4737], ["O", 0.4854, 0.6933, 0.866], ["O", 0.6704, 0.8407, 0.4773], ["O", 0.8269, 0.652, 0.7899], ["O", 0.1856, 0.0621, 0.6567], ["O", 0.7746, 0.544, 0.2875], ["O", 0.4485, 0.8884, 0.4898], ["Mg", 0.5072, 0.1363, 0.801], ["O", 0.3205, 0.4247, 0.5875], ["O", 0.0411, 0.7112, 0.5223], ["Mg", 0.6559, 0.0061, 0.4957], ["Mg", 0.241, 0.2582, 0.6364], ["Hf", 0.5297, 0.5349, 0.6031], ["O", 0.6012, 0.0218, 0.7888], ["Mg", 0.1404, 0.988, 0.58], ["O", 0.6574, 0.54, 0.883], ["O", 0.7697, 0.2237, 0.6795], ["O", 0.4717, 0.1616, 0.7193], ["Hf", 0.9495, 0.9473, 0.3224], ["H", 0.0519, 0.8976, 0.224], ["H", 0.5021, 0.3681, 0.2889], ["H", 0.8396, 0.0133, 0.2309], ["H", 0.7503, 0.5615, 0.251], ["H", 0.3857, 0.8601, 0.8929], ["H", 0.1121, 0.1021, 0.8615], ["H", 0.2252, 0.3494, 0.8936], ["H", 0.9788, 0.1032, 0.8568]]}, "definitions": "The barrier for holes is the channel's valence edge less the insulator's, and that for electrons is the insulator's conduction edge less the channel's. By our own rule, the glass's valence edge passes over one filled level for every 20 anions, which in oxides usually puts it 0.2 to 0.7 eV under the highest, and with nitrogen can put it further. Its conduction edge passes over up to as many empty levels that are spread over fewer than ten atoms.", "run_times": ["r²SCAN and HSE06 on the channel in our DFT code, 2 runs (3 to 12 atoms): 24 to 45 s each on 16 vCPUs (AMD EPYC, Intel Xeon).", "melt, quench and vibrations of the glass with PET-MAD, 6 runs (110 atoms): 1,648 to 2,528 s each on 4 vCPUs (AMD EPYC).", "r²SCAN relaxation of the glass in our DFT code, 6 runs (110 atoms): 123 to 495 s each on 16 vCPUs (AMD EPYC, Intel Xeon).", "levels of the glass in our DFT code, once with HSE06 and twice with dielectric-dependent PBE0, 6 runs (110 atoms): 381 to 506 s each on 16 vCPUs (AMD EPYC).", "melt and quench of the film with PET-MAD, 16 runs (142 atoms): 811 to 3,202 s each on 4 vCPUs (AMD EPYC, Intel Xeon).", "relaxation of the sheet on the film with PET-MAD and D3, 16 runs (178 atoms): 383 to 1,352 s each on 4 vCPUs (AMD EPYC).", "r²SCAN+rVV10 relaxation of the stack in our DFT code, 16 runs (178 atoms): 99 to 812 s each on 16 vCPUs (AMD EPYC, Intel Xeon)."]}